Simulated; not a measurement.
{"formula": "LiLa3GeS7", "space_group": "P6_3", "property": "refractive index and optical absorption", "method": {"name": "r²SCAN by independent particles, moved to HSE06's gap, without excitons, local fields, phonons or spin–orbit coupling", "program": "dft", "known_error": "In our tests on 54 crystals with direct gaps over 1.2 eV, it missed the refractive index measured below the gap by 3% on average, while Abbe numbers were about a quarter too high, and absorption near the edge was often only half the measured."}, "notes": ["r²SCAN misplaces the f levels of La, so the transitions from or to them are unreliable.", "The onsets share the error of HSE06's gap. In our tests on 150 semiconductors to which it gave 1 to 4 eV, HSE06 missed the measured gap by 0.3 eV on average, and was up to about 1 eV too narrow in ionic ones.", "The remaining notes are on the crystal's structure and ground state.", "The gap in r²SCAN is typically 20 to 30% too narrow, by our tests."], "structure": {"cell": {"a": 10.391, "c": 5.853}, "sites": [["Li", "2a", 0, 0, 0], ["La", "6c", 0.1258, 0.3569, 0.259], ["Ge", "2b", "1/3", "2/3", 0.8426], ["S", "2b", "1/3", "2/3", 0.4703], ["S", "6c", 0.0853, 0.2423, 0.7408], ["S", "6c", 0.1086, 0.5872, 0.9906]], "relaxed_in": "r²SCAN", "starting_structure": "a guess, made by putting other elements into another crystal's structure, and relaxing or resizing it with learned potentials"}, "values": {"refractive_index_at_long_wavelengths": 2.5, "electronic_permittivity": 6.24, "refractive_index_at_589_nm": 2.65, "refractive_index_at_589_nm_by_polarisation": {"across c": 2.65, "along c": 2.64}, "birefringence_at_long_wavelengths": 0.004, "birefringence_at_589_nm": 0.004, "abbe_number": 13, "onset_of_direct_absorption_at_1_per_μm_eV": 3.31, "onset_above_band_gap_eV": 0.47, "onset_of_direct_absorption_at_10_per_μm_eV": 3.52, "direct_absorption_at_589_nm_per_μm": 0, "efficiency_of_an_ideal_solar_cell_0.5_μm_thick_by_direct_absorption_percent": 2.4}, "ground_state": {"method": "r²SCAN", "program": "dft", "energy_above_hull_meV_per_atom": 0, "magnetic_order": "none"}, "notes_on_the_results": {"notes": ["Every transition is moved up by 0.50 eV, which makes the least direct gap 3.04 eV, as in HSE06. The band gap in HSE06 is 2.85 eV, and without phonons nothing is absorbed between the two.", "The transition across r²SCAN's least direct gap, at K, is forbidden or nearly so: its Kane energy 2|p|²/m is under 0.01 eV. The first transition at that point whose mean Kane energy is 1 eV or more lies 0.67 eV higher.", "Some polarisation reaches 1 per μm at 3.29 eV, and at 3.38 eV all of them do, a spread of 0.09 eV. By axis, it is first reached at 3.29 eV across c and 3.38 eV along c.", "Up to 10 eV, the mean ε₂, smoothed by 0.1 eV, has a peak of 9.9 at 6.5 eV.", "Sunlight (AM1.5G) offers 2.8 mA/cm² above the band gap of 2.85 eV, of which a film 500 nm thick on a mirror, with no reflection at its front, absorbs 1.1 by direct transitions. With only the radiative loss of a perfect absorber with that gap, a film's efficiency would be 2.4%."]}, "run_times": {"this_property": ["HSE06 single point with band energies (24 atoms, 36 k-points, bands at 4 k-points): 91 s on 32 vCPUs (Intel Xeon).", "r²SCAN single point with independent-particle optics (24 atoms, 45 k-points, 266 bands, k·p interpolation between the k-points): 5.7 min on 4 vCPUs (Intel Xeon).", "r²SCAN single point with independent-particle optics (24 atoms, 45 k-points, 1 k-point for the optics, 118 empty bands): 1.8 min on 4 vCPUs (Intel Xeon).", "Together these used 79 vCPU-minutes."]}}